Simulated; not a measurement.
{"material": "amorphous In₇₁Sn₁₈Mg₆Ga₅ oxide", "family": "amorphous oxide semiconductors", "design": {"base": "In", "second": "Mg", "second_percent": 6, "third": "Sn", "third_percent": 18, "fourth": "Ga", "fourth_percent": 5}, "nominal_atomic_percent": {"Ga": 1.95, "In": 27.73, "Mg": 2.34, "O": 60.94, "Sn": 7.03}, "method": "One cell of this glass, which learned potentials quenched from the melt and DFT then relaxed. One cell's values scatter about the glass's. Springs kept the hot anions from pairing. So fast a quench leaves more disorder than a real glass has, and the composition may really crystallise or unmix. VASP then calculated the cells in r²SCAN+rVV10 at one k-point, without spin. A cell counts as relaxed if no force is over 0.15 eV/Å. A learned potential proposes how the ions follow a strain or a field, and directions in which it slides are pinned. That can leave one cell's modulus a fifth too high. The moduli are Voigt's averages, an upper bound. Neighbours are counted within 1.32 times the cation's usual distance to its three nearest anions, and their means are over the cations. The mean bond length averages each kind of bond's median. The formation energy is from the elements' crystals and molecules, whose runs had their own cutoff and k-meshes, with no correction. The electrons' responses are plain r²SCAN's. ε∞ is from our DFT code, by perturbation theory on a 3×3×3 mesh, with the cells as VASP had relaxed them. The ions' part of κ is VASP's, with Born charges from a finite field at one k-point. The spectrum is VASP's, of independent electrons on a 3×3×3 mesh, with the empty bands raised by HSE06's shift. Tauc's line is fitted where α is 30,000 to 200,000 per cm, and no gap is given where it ends well below the cells' lowest transitions. The index is at 633 nm, from our DFT code's ε∞, with that spectrum's dispersion.", "check_against_measurements": {"summary": "Against measurements on dense films and bulk glasses of oxides and oxynitrides, this method's mean error, and its root-mean-square error in a change, were: density 1% low and 5% (45 cases); Young's modulus 18% low and 21% (29 cases); index 1% high and 3% (34 cases); dielectric constant κ 3% low and 37% (76 cases); Tauc gap 13% low and 23% (31 cases, and 1 with no value). Over amorphous materials of all sorts, they were 1% high and 2% for 50 bond lengths, and 1% high and 13% for 53 coordination numbers. No formation energy or thermal conductivity was compared. Those cases had ε∞ from VASP's finite field at one k-point, so the index and κ with our DFT code's ε∞ haven't been compared with measurements.", "properties": {"density": {"bar": "met", "least_change_taken_as_resolved": "12%"}, "Young's modulus": {"bar": "missed, with an error in a change of 21% (23% among films), against a bar of 11% and 64% for predicting no change", "least_change_taken_as_resolved": "26%"}, "refractive index": {"bar": "missed, with an error in a change of 4.1% among films, against a bar of 3.5% and 19% for predicting no change", "least_change_taken_as_resolved": "7%"}, "dielectric constant κ": {"bar": "missed, with an error in a change of 37% (45% among films), against a bar of 15% and 90% for predicting no change", "least_change_taken_as_resolved": "57%"}, "mean bond length": {"bar": "missed, with an error in a change of 2.7% among films, against a bar of 2% and 22% for predicting no change", "least_change_taken_as_resolved": "4%"}, "mean coordination number": {"bar": "missed, with an error in a change of 13% (15% among films), against a bar of 10% and 69% for predicting no change", "least_change_taken_as_resolved": "17%"}}}, "atoms_in_the_cell": {"Ga": 2, "In": 28, "Mg": 3, "O": 62, "Sn": 7}, "density_g_per_cm3": 6.692, "youngs_modulus_gpa": 106.625, "mean_coordination": 5.725, "mean_bond_length_angstrom": 2.131, "formation_energy_ev_per_atom": -1.879, "static_dielectric_constant": 15.552, "refractive_index": 2.164, "bulk_modulus_gpa": 119.467, "shear_modulus_gpa": 39.454, "electronic_dielectric_constant": 4.402, "hse06_gap_between_levels_at_gamma_ev": 2.241, "failures": [], "structure_from_the_learned_potential": {"cubic_cell_side_angstrom": 10.942, "positions_angstrom": {"Ga": [[5.979, 3.008, 5.881], [5.991, 6.127, 5.88]], "In": [[0.364, 2.937, 2.634], [6.624, 9.716, 10.588], [0.012, 6.539, 4.704], [7.193, 0.166, 7.373], [3.826, 1.688, 8.032], [9.798, 1.318, 5.571], [4.412, 8.746, 7.618], [2.035, 5.91, 2.262], [6.024, 1.715, 0.343], [2.649, 3.843, 4.787], [9.468, 0.257, 1.451], [7.878, 5.022, 0.699], [3.382, 3.832, 10.762], [1.05, 3.097, 7.752], [8.63, 4.03, 3.55], [9.76, 7.717, 0.662], [10.214, 10.018, 8.929], [8.731, 2.086, 9.33], [0.797, 9.583, 3.31], [1.665, 10.456, 6.369], [9.113, 4.695, 6.8], [7.957, 7.406, 8.667], [3.43, 1.175, 2.519], [0.876, 1.62, 10.614], [5.03, 6.822, 10.657], [5.092, 9.758, 4.621], [7.242, 1.262, 3.607], [3.139, 5.759, 7.687]], "Mg": [[3.164, 7.455, 4.781], [4.167, 9.139, 1.827], [1.928, 7.308, 10.469]], "O": [[10.599, 3.165, 9.573], [9.71, 6.49, 7.668], [3.235, 5.939, 0.501], [1.442, 3.8, 0.834], [2.793, 3.947, 6.815], [5.772, 8.267, 9.195], [7.921, 3.566, 8.024], [9.505, 2.044, 3.56], [2.111, 1.417, 6.869], [7.404, 7.038, 6.547], [8.322, 6.699, 2.001], [5.89, 8.282, 1.088], [2.345, 2.701, 9.303], [1.31, 10.84, 9.481], [8.087, 10.936, 5.252], [2.112, 2.299, 3.6], [4.408, 5.182, 9.274], [8.477, 9.257, 7.613], [4.501, 2.968, 1.504], [7.063, 8.76, 4.0], [4.376, 6.875, 6.306], [1.201, 5.558, 9.12], [4.013, 10.605, 8.605], [9.198, 5.419, 4.882], [7.042, 0.581, 9.49], [9.972, 8.35, 4.756], [2.786, 10.161, 2.843], [2.809, 1.186, 0.489], [0.603, 6.531, 0.905], [8.472, 8.789, 10.284], [0.151, 8.184, 9.783], [2.719, 7.655, 8.534], [9.302, 0.889, 7.632], [6.866, 5.89, 9.769], [6.986, 3.292, 2.532], [5.262, 0.543, 3.536], [5.78, 4.562, 6.897], [6.356, 5.687, 4.116], [9.34, 5.921, 10.392], [3.133, 8.672, 0.233], [0.89, 4.772, 3.729], [7.637, 2.791, 5.172], [4.966, 10.766, 0.479], [1.445, 6.52, 6.291], [0.344, 1.136, 1.637], [7.339, 3.26, 10.582], [0.381, 0.032, 4.827], [3.287, 9.302, 5.776], [9.726, 4.106, 1.56], [6.032, 9.571, 6.467], [4.747, 3.191, 4.531], [9.79, 0.595, 10.353], [5.876, 5.629, 1.479], [1.55, 7.573, 3.588], [4.987, 2.666, 9.591], [10.274, 9.352, 1.865], [7.462, 0.561, 1.588], [4.611, 8.031, 3.438], [3.578, 5.36, 3.566], [5.613, 1.584, 6.938], [10.549, 3.231, 6.328], [0.345, 9.189, 7.277]], "Sn": [[3.091, 10.461, 10.364], [6.525, 7.288, 2.751], [0.593, 7.312, 7.983], [8.253, 8.783, 5.621], [6.209, 4.176, 8.921], [5.247, 4.306, 2.909], [0.023, 4.851, 10.743]]}}, "structure_relaxed_by_dft": {"cubic_cell_side_angstrom": 10.922, "positions_angstrom": {"Ga": [[5.965, 3.003, 5.868], [5.989, 6.121, 5.868]], "In": [[0.364, 2.93, 2.628], [6.624, 9.701, 10.576], [0.015, 6.521, 4.694], [7.182, 0.163, 7.361], [3.802, 1.704, 8.01], [9.793, 1.319, 5.567], [4.405, 8.736, 7.605], [2.03, 5.899, 2.26], [6.004, 1.712, 0.348], [2.628, 3.834, 4.794], [9.455, 0.264, 1.459], [7.854, 5.015, 0.687], [3.361, 3.827, 10.74], [1.029, 3.136, 7.748], [8.61, 4.03, 3.525], [9.747, 7.704, 0.669], [10.194, 9.996, 8.92], [8.708, 2.08, 9.316], [0.8, 9.567, 3.317], [1.667, 10.443, 6.378], [9.061, 4.685, 6.758], [7.97, 7.375, 8.663], [3.419, 1.172, 2.512], [0.873, 1.614, 10.593], [5.007, 6.821, 10.632], [5.079, 9.738, 4.615], [7.227, 1.258, 3.6], [3.155, 5.748, 7.667]], "Mg": [[3.158, 7.427, 4.77], [4.159, 9.117, 1.827], [1.92, 7.291, 10.45]], "O": [[10.565, 3.163, 9.55], [9.714, 6.462, 7.64], [3.222, 5.93, 0.504], [1.434, 3.791, 0.839], [2.806, 3.928, 6.818], [5.763, 8.258, 9.181], [7.906, 3.563, 8.017], [9.485, 2.036, 3.546], [2.08, 1.438, 6.854], [7.414, 7.011, 6.542], [8.312, 6.68, 2.0], [5.888, 8.269, 1.086], [2.328, 2.699, 9.287], [1.304, 10.803, 9.463], [8.075, 0.001, 5.24], [2.109, 2.3, 3.592], [4.396, 5.17, 9.263], [8.47, 9.236, 7.609], [4.481, 2.972, 1.5], [7.058, 8.732, 4.0], [4.377, 6.878, 6.296], [1.202, 5.523, 9.095], [3.994, 10.597, 8.571], [9.171, 5.427, 4.852], [7.031, 0.583, 9.472], [9.965, 8.338, 4.732], [2.783, 10.137, 2.828], [2.809, 1.191, 0.479], [0.594, 6.513, 0.904], [8.47, 8.78, 10.269], [0.152, 8.158, 9.764], [2.721, 7.637, 8.527], [9.302, 0.892, 7.621], [6.844, 5.88, 9.746], [6.96, 3.273, 2.525], [5.247, 0.546, 3.529], [5.761, 4.556, 6.894], [6.353, 5.664, 4.102], [9.311, 5.922, 10.357], [3.137, 8.643, 0.225], [0.873, 4.758, 3.719], [7.641, 2.813, 5.174], [4.957, 10.741, 0.477], [1.467, 6.497, 6.265], [0.359, 1.122, 1.643], [7.32, 3.249, 10.57], [0.383, 0.031, 4.827], [3.278, 9.281, 5.766], [9.699, 4.086, 1.531], [6.021, 9.553, 6.46], [4.726, 3.184, 4.524], [9.772, 0.601, 10.345], [5.854, 5.619, 1.472], [1.549, 7.559, 3.577], [4.971, 2.656, 9.572], [10.262, 9.336, 1.861], [7.442, 0.544, 1.58], [4.608, 8.005, 3.432], [3.564, 5.358, 3.578], [5.603, 1.578, 6.932], [10.526, 3.24, 6.303], [0.346, 9.164, 7.262]], "Sn": [[3.093, 10.442, 10.339], [6.516, 7.271, 2.744], [0.605, 7.292, 7.96], [8.253, 8.769, 5.614], [6.192, 4.162, 8.909], [5.225, 4.3, 2.904], [0.01, 4.838, 10.719]]}}, "run_times": ["r²SCAN response to a field in our DFT code, 4 runs (100 to 102 atoms): 28 to 35 s each on one H100."]}